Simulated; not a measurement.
{"formula": "Mg(NO3)2", "space_group": "Pa-3", "property": "lattice thermal conductivity", "of": {"temperature_K": 300}, "method": {"name": "the phonons' Boltzmann equation with three-phonon, four-phonon and isotope scattering, and wave-like tunnelling between branches, on forces from r²SCAN", "program": "The DFT code, phono3py 4.13 and FourPhonon 1.3, with our own scripts for the force constants", "known_error": "In our tests near 300 K, some in PBEsol, crystals that were too anharmonic for this method or had imaginary modes came out at 0.3 to 4 times the measured value."}, "notes": ["The crystal is taken as perfectly ordered, and any mixing of its elements on one kind of site, as in a solid solution, would usually lower the conductivity, and greatly if their masses differ widely.", "Wavevectors q are in the reciprocal axes of the conventional cell.", "The remaining notes are on the crystal's structure and ground state.", "The gap in r²SCAN is typically 20 to 30% too narrow, by our tests."], "caution": "Some of these results are doubtful; see the notes after them.", "structure": {"cell": {"a": 7.552}, "sites": [["Mg", "4a", 0, 0, 0], ["N", "8c", 0.3227, 0.3227, 0.3227], ["O", "24d", 0.0617, 0.705, 0.3243]], "relaxed_in": "r²SCAN", "starting_structure": "a calculated one from the Materials Project"}, "values": {"conductivity_W_per_m_K": null}, "ground_state": {"method": "r²SCAN", "program": "dft", "energy_above_hull_meV_per_atom": 0, "magnetic_order": "none"}, "notes_on_the_results": {"notes": ["The conductivity isn't settled, since the calculation gives its phonons a mean width of 10.3% of their frequencies, which is too wide for the method, whose limit is 8%. That width may be the method's error, since the crystal has stiff bonds, with phonons up to 1509 cm⁻¹, and where such bonds swing, as in a molecular ion, this method can overstate four-phonon scattering. Without four-phonon scattering, whose calculated rates are unsure once they are so high, the mean width would be 2.8%. The fitted force constants give no imaginary phonon.", "The solution itself came to 1.09 W/(m K), as a mean over directions. That and the figures below may be far off, and count as no values. In our tests, crystals that were too anharmonic mostly came out at 0.4 to 0.9 times their measured conductivities, but CuI at 4 times. The force constants were fitted to the forces in 40 randomly displaced supercells, with Born charges found by perturbation theory with r²SCAN.", "The heat capacity is 2.10 MJ/(m³ K). In displacements as large as classical thermal motion's, the cubic forces are 12% of the harmonic ones. The strongest bonds set that figure, which says little of a loosely held atom. Over all the modes, most of which carry little heat, the phonons' widths are on average 10.3% of their frequencies, and would be 2.8% without four-phonon scattering. Four-phonon collisions make 56% of the scattering of those that carry the heat.", "Half of the heat is carried by phonons below 49 cm⁻¹, and nine tenths below 196, in a spectrum that reaches 1509 and whose widest gap runs from 391 to 753. Half is carried by free paths of over 4.2 nm, in modes that hold 1.1% of the heat capacity. Half is carried by phonons that are faster than 2.5 km/s, and half by those that live longer than 1.3 ps. These medians follow whichever modes still carry the heat, so more scattering can raise them.", "By frequency, in steps of 50 cm⁻¹ from zero, the shares of the heat are 50, 29, 8, 3, 3, 0 and 5%, with 2% above 350. By branch, counted from the lowest at each wavevector, the first 6 carry 22, 18, 24, 3, 4 and 3%, and the other 102 together 27%.", "These are the 8 modes with the largest shares of the heat on this mesh of 125 wavevectors, each with its number of equivalent wavevectors, its frequency, speed and lifetime, and their joint share: branch 3 at q = (1/5, 0, 0), ×6, 41 cm⁻¹, 4.6 km/s, 4.2 ps, 14.9%; branch 2 at q = (1/5, 1/5, 0), ×12, 37 cm⁻¹, 2.9 km/s, 3.7 ps, 8.7%; branch 3 at q = (1/5, 1/5, 0), ×12, 63 cm⁻¹, 4.5 km/s, 1.2 ps, 7.0%; branch 1 at q = (1/5, 0, 0), ×6, 26 cm⁻¹, 2.8 km/s, 4.4 ps, 5.5%; branch 1 at q = (2/5, 1/5, 1/5), ×24, 47 cm⁻¹, 2.5 km/s, 1.3 ps, 3.4%; branch 1 at q = (2/5, 1/5, 0), ×12, 43 cm⁻¹, 2.6 km/s, 2.2 ps, 3.3%; branch 1 at q = (2/5, 0, 1/5), ×12, 44 cm⁻¹, 3.2 km/s, 1.3 ps, 3.0%; branch 5 at q = (1/5, 1/5, 1/5), ×8, 79 cm⁻¹, 3.5 km/s, 1.3 ps, 2.7%. The modes nearest Γ also stand for the longer waves that the mesh misses, so their shares, and those of the lowest frequencies, depend on the mesh. The four-phonon rates are sampled at random, so the lifetime and share of a mode that is scattered mostly that way can be far off.", "It would be 85% higher without four-phonon scattering, the same with one isotope of each element, and the same by relaxation times. Tunnelling between modes gives 53% of it, or 0.58 W/(m K), which is left out of the shares of the heat above. Our own correction for the longest sound waves, which phono3py's mesh samples poorly, gives 8% of the conductivity. In grains of 100 nm, whose walls scatter every phonon, it is 1.05 W/(m K), or 96% as much. That includes 0.58 W/(m K) of tunnelling, which was calculated again with the walls' scattering added to the modes' widths. Of the heat in those grains, tunnelling aside, half is carried below 53 cm⁻¹ and nine tenths below 204, and the lowest three branches carry 61%. Tunnelling isn't calculated again for the mean values without four-phonon scattering and with one isotope of each element, but is held at 0.58 W/(m K).", "By the fitted force constants, the lowest optical mode at Γ is 80 cm⁻¹, with 74% of its kinetic energy on O, 16% on Mg and 10% on N; and the lowest mode of the waves that double the cell, at M, is 56 cm⁻¹, with 70% of its kinetic energy on O, 15% on Mg and 15% on N. A mode can be low because its atoms are heavy, so these shares needn't show which atom is held most loosely.", "At 300 K its phonons are strongly damped. Heat then also shifts their frequencies, which is left out, and can change the value by a third or more. The widths and the four-phonon share may be too high, and the conductivity too low, since the crystal has stiff bonds, with phonons up to 1509 cm⁻¹, and where such bonds swing, as in a molecular ion, this method can overstate four-phonon scattering.", "A separate calculation of its harmonic spectrum, by frozen waves, found no imaginary mode at its own wavevectors.", "The remaining notes are on the crystal's structure and ground state.", "An estimate puts this formula's other structure higher. It rests on a stored DFT result in the DFT code's r²SCAN+rVV10, shifted by a fit to the scale of the DFT code's r²SCAN. Only the shift depends on a structure that a learned potential relaxed."]}, "run_times": {"this_property": ["Drawing of randomly displaced supercells: 3 s on 4 vCPUs (Intel Xeon).", "r²SCAN single point, 44 runs: from 9 s (108 atoms, 4 k-points) to 26 s (180 atoms, 4 k-points) on 16 vCPUs (AMD EPYC), summing to 10 min.", "r²SCAN DFPT permittivity and Born charges with their ground state (36 atoms, 3×3×3 k-mesh, further k-points of its own for the field's response): 18 s on 16 vCPUs (AMD EPYC).", "phono3py and FourPhonon, phonon Boltzmann transport with three-phonon scattering and randomly sampled four-phonon processes, after a fit of force constants to given forces (36 atoms, 125 three-phonon q-points): 98 s on 16 vCPUs (Intel Xeon).", "Together these used 3.3 vCPU-hours."]}}